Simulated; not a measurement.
{"property": "hyperfine couplings of a paramagnetic defect, as ESR and ENDOR would see them", "host": "zinc-blende InP", "formula": "InP", "defect": "N on a site of P next to a vacancy of In", "symbol": "N_P–v_In", "charge": -2, "spin_S": "1/2", "method": "Every coupling is calculated by DFT, and not measured, in the plane-wave PAW program VASP 6.6.1 (a patched build), with the tensors as in Szász, Hornos, Marsman and Gali (Phys. Rev. B 88, 075202). Each is under its method's name: the screened hybrid HSE06; DD-PBE0, an unscreened hybrid with a share of 1/ε∞ = 0.103 of exact exchange (with ε∞ from r²SCAN in our DFT code); the meta-GGA r²SCAN; or the GGA PBEsol. With less exact exchange a trapped carrier tends to spread further. The cell has 216 sites, on r²SCAN's lattice from our DFT code, with one mean-value k-point, a cutoff of 400 eV and the PAW files In, N and P_GW. The starting structure and the spin came from an earlier search over sites, shapes and spins, in r²SCAN and HSE06 in our DFT code. HSE06 relaxed it at that spin, aiming at forces under 0.05 eV/Å. Each method was then made self-consistent at that one structure and spin, from HSE06's orbitals. To show the one k-point's error, which is probably smaller in the hybrids, PBEsol was also run on a 2×2×2 Monkhorst–Pack mesh. The contact term includes VASP's perturbative term for the core's polarisation at N, which VASP finds with a GGA's potential in every method. It leaves out the frozen core's polarisation at In and P. No quadrupole coupling is given for In, as the field gradient there depends too much on the PAW file or on spin–orbit coupling. The calculation is scalar-relativistic, with no spin–orbit coupling, and so has no g shift and no orbital term. It has no vibrations either. Nuclear spins, moments and abundances are from EasySpin's table, after Stone (IAEA INDC(NDS)-0658 and 0650).", "lab_check": "For nuclei other than transition-metal guests' own, the method passed its check against 73 measured couplings of 45 centres: HSE06's median error in a coupling's size was 7%, with 65 within 30%. DD-PBE0's was 7%, r²SCAN's 10% and PBEsol's 19%. HSE06's median error in 16 measured quadrupole couplings' sizes was 8%, and 58 of 71 centres had the point group of their source's model. Signs weren't checked, and many of the measured values were read from abstracts or from others' tables. Another 8 measured centres have no finished calculation.", "known_error": "In tests in HSE06 on a few centres, the largest coupling of the atom with the most spin changed by up to 7% in a cell twice as large (5 centres, in SiC, AlN, Si₃N₄ and HfO₂), by up to 3% with a higher cutoff and finer grids (9 centres), and by under 1% when relaxed further (10). In the first two of those tests, weaker couplings changed by up to 11% and 6%. All of those were at the Γ point. For five more centres in smaller cells of InGaZnO₄, In₂O₃ and ZnO, three of them at a mean-value point, the higher cutoff and finer grids changed none by over 4%. In narrower gaps the spin reaches further, and the errors are larger: for Se⁺ in Si, in PBEsol, 512 sites on a mesh changed the nearest Si's coupling by about 20%, and a weaker one by over a factor of two. Each PAW file was tested on a few small radicals or free ions, against all-electron X2C in PySCF in the same functional, with the coupling's operator by our own code. Each isotope below has VASP's error in a for the worst test with s-like spin, and for the worst with pure p or d spin, whose a comes from polarisation alone, where there was such a test. Those errors are percentages of the all-electron HSE06 value, and a positive one lies on the side away from zero. With p or d spin, much of r²SCAN's and PBEsol's difference from HSE06 in a is this error in the core's treatment, so b and the atoms' spins compare the functionals more fairly. The field gradients weren't tested in that way. Quadrupole couplings of B, Zn, Ga, Ge and In may be somewhat off. Searching 61 defects again, with three times the random moves, found a lower state at 7 of their 183 stable charges (4%).", "definitions": "Couplings are for H = S·A·I, with the state's whole spin S, and include the sign of the isotope's magnetic moment. The isotropic part a is the contact term. The axial part b is half of the dipolar principal value of largest size, so an axial tensor has a + 2b along its axis and a − b across it. At g = 2, 28.0 MHz splits a line by 1 mT. Vzz is the electric field gradient's principal value of largest size, and η is |Vxx − Vyy|/|Vzz|. In the methods other than HSE06, b and Vzz are from the principal values whose axes lie nearest to HSE06's. An atom's spin is the net spin, in electrons, of all the space that is nearer to it than to any other atom, so a vacancy's is shared among its neighbours. The parts by angular momentum are those within its PAW sphere, which misses much of a diffuse orbital and can take in some of a neighbour's. Places are in Å from the defect's middle. They and the axes are in the Cartesian frame of the primitive cell below. A small v is a vacancy.", "structure_in_HSE06": {"in_words": "One N lies 0.41 Å from a 4-fold site of P, with 3 In at 2.11 to 2.12 Å. A 4-fold site of In is empty, 2.97 Å from the N.", "atoms_as_element_x_y_z_spin": ["N 0.86 0.86 0.86 0.00", "In -0.61 1.95 1.92 0.00", "In 1.95 -0.61 1.92 0.00", "In 1.93 1.93 -0.63 0.00", "P -2.18 0.40 -2.13 0.02", "P 0.41 -2.18 -2.13 0.02", "P -2.43 -2.43 0.67 0.76"]}, "spin_on_all_atoms_by_element": {"HSE06": {"In": 0.04, "N": 0.0, "P": 0.96}, "DD-PBE0": {"In": 0.05, "N": 0.01, "P": 0.95}, "r²SCAN": {"In": 0.03, "N": 0.01, "P": 0.96}, "PBEsol": {"In": 0.06, "N": 0.02, "P": 0.92}, "PBEsol on the mesh": {"In": 0.07, "N": 0.01, "P": 0.92}}, "isotopes": {"¹⁴N": {"I": "1", "γ/2π_MHz/T": 3.078, "Q_barn": 0.02044, "natural_abundance_percent": 99.632, "tests_on_radicals": {"with s-like spin": {"all_electron_a_in_HSE06_MHz": 127, "VASP's_error_percent": {"HSE06": 2, "r²SCAN": 13, "PBEsol": 5}}, "with pure p spin": {"all_electron_a_in_HSE06_MHz": 26.2, "VASP's_error_percent": {"HSE06": 6, "r²SCAN": 67, "PBEsol": 22}}, "VASP's_error_in_b_in_HSE06_percent": 3}}, "³¹P": {"I": "1/2", "γ/2π_MHz/T": 17.251, "natural_abundance_percent": 100.0, "tests_on_radicals": {"with s-like spin": {"all_electron_a_in_HSE06_MHz": 1159, "VASP's_error_percent": {"HSE06": 2, "r²SCAN": -4, "PBEsol": 3}}, "with pure p spin": {"all_electron_a_in_HSE06_MHz": 131, "VASP's_error_percent": {"HSE06": 14, "r²SCAN": -21, "PBEsol": 31}}, "VASP's_error_in_b_in_HSE06_percent": -1}}, "¹¹⁵In": {"I": "9/2", "γ/2π_MHz/T": 9.386, "Q_barn": 0.77, "natural_abundance_percent": 95.71, "tests_on_radicals": {"with s-like spin": {"all_electron_a_in_HSE06_MHz": 3007, "VASP's_error_percent": {"HSE06": -1, "r²SCAN": 1, "PBEsol": 4}}, "with pure p spin": {"all_electron_a_in_HSE06_MHz": -489, "VASP's_error_percent": {"HSE06": 8, "r²SCAN": 53, "PBEsol": 2}}, "VASP's_error_in_b_in_HSE06_percent": 2}}}, "about_the_shells": "No symmetry was imposed on the runs. The approximate point group has those of the crystal's operations that keep the nearby atoms within 0.07 Å (0.2 Å in a flexible network, if its bonds match), and the main spins and their couplings within 15%, in HSE06 or on a mesh if one was run. Spins and tensors are averaged over it, since the supercell and its k-point often have less symmetry than the defect. Where they split like nuclei by more than that, the group found is too low. A shell is the nuclei of one element that lie about as far from the defect's middle and whose principal values match within about 5% of the largest, by symmetry or by chance. Its values are their mean, and its place, neighbours and axis are those of one of them. Only the defect's own atoms, those with the most spin and the most strongly coupled are given, and none that lies nearly as close to the defect's image in the next cell. The values are for one frozen structure, whose spin can be gathered on fewer atoms than ESR finds. A real centre that hops or tunnels between like distortions shows their average, and one on another of the host's sites may differ.", "approximate_point_group": "Cs", "shells": [{"nucleus": "¹⁴N", "count": 1, "role": "the defect's own", "place_Å": "0.86 0.86 0.86", "from_the_nearest_atom_with_the_most_spin_Å": 4.65, "neighbours": "3 In at 2.11 to 2.12 Å", "spin_on_each_atom": {"HSE06": 0.004, "DD-PBE0": 0.008, "r²SCAN": 0.009, "PBEsol": 0.023, "PBEsol on the mesh": 0.014}, "spin_in_its_sphere_in_HSE06": {"p": 0.003}, "isotropic_a_MHz": {"HSE06": 0.23, "DD-PBE0": 0.29, "r²SCAN": 0.62, "PBEsol": 0.71, "PBEsol on the mesh": 0.38}, "core's_part_of_a_in_HSE06_MHz": -0.23, "axial_b_MHz": {"HSE06": 0.26, "DD-PBE0": 0.41, "r²SCAN": 0.47, "PBEsol": 1.02, "PBEsol on the mesh": 0.58}, "principal_values_in_HSE06_MHz": [0.74, -0.03, -0.01], "axis_of_b_in_HSE06": "0.71 0.71 0.04", "quadrupole_coupling_eQVzz/h_MHz": {"HSE06": -3.71, "DD-PBE0": -3.54, "r²SCAN": -3.45, "PBEsol": -3.23, "PBEsol on the mesh": -3.24}, "η_in_HSE06": 0.04}, {"nucleus": "³¹P", "count": 1, "role": "the one with the most spin in HSE06", "place_Å": "-2.43 -2.43 0.67", "neighbours": "3 In at 2.55 to 2.56 Å", "spin_on_each_atom": {"HSE06": 0.765, "DD-PBE0": 0.698, "r²SCAN": 0.72, "PBEsol": 0.578, "PBEsol on the mesh": 0.593}, "spin_in_its_sphere_in_HSE06": {"s": 0.021, "p": 0.377, "d": -0.001}, "isotropic_a_MHz": {"HSE06": 287, "DD-PBE0": 230, "r²SCAN": 381, "PBEsol": 230, "PBEsol on the mesh": 235}, "axial_b_MHz": {"HSE06": 241, "DD-PBE0": 223, "r²SCAN": 226, "PBEsol": 184, "PBEsol on the mesh": 188}, "principal_values_in_HSE06_MHz": [770, 46.3, 46.0], "axis_of_b_in_HSE06": "-0.57 -0.57 0.59"}, {"nucleus": "¹¹⁵In", "count": 1, "place_Å": "-3.83 -3.83 -0.94", "from_the_nearest_atom_with_the_most_spin_Å": 2.55, "neighbours": "4 P at 2.55 to 2.58 Å", "spin_on_each_atom": {"HSE06": 0.003, "DD-PBE0": 0.003, "r²SCAN": 0.0, "PBEsol": 0.005, "PBEsol on the mesh": 0.005}, "spin_in_its_sphere_in_HSE06": {"s": -0.004, "p": -0.007, "d": 0.009}, "isotropic_a_MHz": {"HSE06": -99.9, "DD-PBE0": -89.5, "r²SCAN": -86.1, "PBEsol": -71.3, "PBEsol on the mesh": -72.1}, "axial_b_MHz": {"HSE06": -1.8, "DD-PBE0": -1.56, "r²SCAN": -1.33, "PBEsol": -1.3, "PBEsol on the mesh": -1.21}, "principal_values_in_HSE06_MHz": [-104, -98.3, -97.9], "axis_of_b_in_HSE06": "-0.51 -0.51 0.69"}, {"nucleus": "¹¹⁵In", "count": 2, "place_Å": "-3.81 -0.80 2.08", "from_the_nearest_atom_with_the_most_spin_Å": 2.56, "neighbours": "4 P at 2.55 to 2.58 Å", "spin_on_each_atom": {"HSE06": 0.005, "DD-PBE0": 0.006, "r²SCAN": 0.002, "PBEsol": 0.007, "PBEsol on the mesh": 0.008}, "spin_in_its_sphere_in_HSE06": {"s": -0.004, "p": -0.004, "d": 0.009}, "isotropic_a_MHz": {"HSE06": -90.8, "DD-PBE0": -80.1, "r²SCAN": -77.9, "PBEsol": -61.5, "PBEsol on the mesh": -63.2}, "axial_b_MHz": {"HSE06": -2.46, "DD-PBE0": -2.03, "r²SCAN": -1.8, "PBEsol": -1.41, "PBEsol on the mesh": -1.48}, "principal_values_in_HSE06_MHz": [-95.7, -90.2, -86.6], "axis_of_b_in_HSE06": "0.54 0.63 -0.56"}, {"nucleus": "³¹P", "count": 2, "place_Å": "0.41 -2.18 -2.13", "from_the_nearest_atom_with_the_most_spin_Å": 3.99, "neighbours": "3 In at 2.52 to 2.53 Å", "spin_on_each_atom": {"HSE06": 0.021, "DD-PBE0": 0.028, "r²SCAN": 0.027, "PBEsol": 0.035, "PBEsol on the mesh": 0.036}, "spin_in_its_sphere_in_HSE06": {"s": 0.004, "p": 0.009}, "isotropic_a_MHz": {"HSE06": 62.8, "DD-PBE0": 62.8, "r²SCAN": 72.6, "PBEsol": 59.3, "PBEsol on the mesh": 65.9}, "axial_b_MHz": {"HSE06": 6.28, "DD-PBE0": 8.37, "r²SCAN": 8.04, "PBEsol": 10.3, "PBEsol on the mesh": 10.7}, "principal_values_in_HSE06_MHz": [75.3, 56.8, 56.2], "axis_of_b_in_HSE06": "-0.67 0.23 0.70"}, {"nucleus": "³¹P", "count": 2, "place_Å": "-5.27 -2.32 3.56", "from_the_nearest_atom_with_the_most_spin_Å": 4.06, "neighbours": "4 In at 2.56 to 2.58 Å", "spin_on_each_atom": {"HSE06": 0.039, "DD-PBE0": 0.043, "r²SCAN": 0.043, "PBEsol": 0.045, "PBEsol on the mesh": 0.045}, "spin_in_its_sphere_in_HSE06": {"s": 0.002, "p": 0.022}, "isotropic_a_MHz": {"HSE06": 35.9, "DD-PBE0": 31.3, "r²SCAN": 42.0, "PBEsol": 32.4, "PBEsol on the mesh": 33.9}, "axial_b_MHz": {"HSE06": 14.6, "DD-PBE0": 15.9, "r²SCAN": 15.5, "PBEsol": 16.5, "PBEsol on the mesh": 16.2}, "principal_values_in_HSE06_MHz": [65.1, 21.6, 21.0], "axis_of_b_in_HSE06": "-0.66 -0.34 0.67"}, {"nucleus": "³¹P", "count": 1, "place_Å": "-5.29 -5.29 0.61", "from_the_nearest_atom_with_the_most_spin_Å": 4.04, "neighbours": "4 In at 2.56 to 2.58 Å", "spin_on_each_atom": {"HSE06": 0.038, "DD-PBE0": 0.042, "r²SCAN": 0.042, "PBEsol": 0.046, "PBEsol on the mesh": 0.044}, "spin_in_its_sphere_in_HSE06": {"s": 0.002, "p": 0.022}, "isotropic_a_MHz": {"HSE06": 33.1, "DD-PBE0": 28.3, "r²SCAN": 38.8, "PBEsol": 29.5, "PBEsol on the mesh": 31.1}, "axial_b_MHz": {"HSE06": 14.5, "DD-PBE0": 15.9, "r²SCAN": 15.5, "PBEsol": 16.9, "PBEsol on the mesh": 16.2}, "principal_values_in_HSE06_MHz": [62.1, 18.9, 18.2], "axis_of_b_in_HSE06": "0.67 0.67 -0.34"}, {"nucleus": "¹¹⁵In", "count": 2, "place_Å": "1.97 -0.95 -3.69", "from_the_nearest_atom_with_the_most_spin_Å": 6.37, "neighbours": "4 P at 2.53 to 2.60 Å", "spin_on_each_atom": {"HSE06": 0.007, "DD-PBE0": 0.008, "r²SCAN": 0.008, "PBEsol": 0.009, "PBEsol on the mesh": 0.009}, "spin_in_its_sphere_in_HSE06": {"s": 0.002, "p": 0.005, "d": 0.001}, "isotropic_a_MHz": {"HSE06": 36.7, "DD-PBE0": 36.7, "r²SCAN": 40.1, "PBEsol": 35.7, "PBEsol on the mesh": 44.2}, "axial_b_MHz": {"HSE06": 3.52, "DD-PBE0": 4.28, "r²SCAN": 4.4, "PBEsol": 5.17, "PBEsol on the mesh": 5.03}, "principal_values_in_HSE06_MHz": [43.7, 33.3, 33.0], "axis_of_b_in_HSE06": "0.55 0.68 -0.49"}], "agreement_between_methods": {"about": "Each is against HSE06. The overlap is 1 − Σ|s − s′|/Σ(|s| + |s′|) over all atoms, and is 1 where their spins are the same. The counts and the mean are over the shells above that have a principal value of 5 MHz or more in HSE06, and the mean is of the changes' sizes, in the principal value whose axis lies nearest to that of HSE06's largest.", "DD-PBE0": {"overlap_of_the_atoms'_spins": 0.94, "shells_with_the_same_sign_of_a": "7 of 7", "same_strongest_shell": true, "mean_change_in_the_largest_principal_value_percent": 7}, "r²SCAN": {"overlap_of_the_atoms'_spins": 0.95, "shells_with_the_same_sign_of_a": "7 of 7", "same_strongest_shell": true, "mean_change_in_the_largest_principal_value_percent": 13}, "PBEsol": {"overlap_of_the_atoms'_spins": 0.82, "shells_with_the_same_sign_of_a": "7 of 7", "same_strongest_shell": true, "mean_change_in_the_largest_principal_value_percent": 14}}, "host_crystal": {"space_group": "F-43m", "primitive_cell_Å": ["2.9534 -2.9534 0.0000", "-2.9534 0.0000 -2.9533", "2.9534 2.9534 0.0000"], "supercell_matrix": [[-3, -6, -3], [-3, 0, 3], [-3, 0, -3]], "nearest_image_Å": 17.7}, "run_times": ["a rough start in PBEsol or PBEsol+U, an HSE06 relaxation, and the couplings in HSE06 and then in the three other methods, and in PBEsol on a mesh, in VASP (215 atoms): 15,746 s on 32 vCPUs (AMD EPYC)."]}